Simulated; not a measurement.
{"formula": "BaCoWO6", "space_group": "C2", "property": "magnetic ordering temperature, exchange couplings and magnons", "method": {"name": "r²SCAN+U (U = 2.3 eV on Co and 3 eV on W) fit to collinear orders' energies, with a classical Monte Carlo", "program": "The DFT code and UppASD 6.0.2", "known_error": "On oxides and fluorides with a U it was mostly too low, and came within a quarter of the measured ordering temperature for 7 of 9 in our first test but only 1 of 11 in a second, where it gave 0.1 to 2 times the measured one, and it was far too high for a ferromagnetic iodide."}, "notes": ["The couplings are from the energies of collinear orders, with the relaxed crystal held. 16 runs were made, in cells of up to 36 atoms. The k-meshes have 18 to 36 points.", "The magnons are from linear spin-wave theory without anisotropy.", "The Curie–Weiss temperature is much rougher than an ordering temperature, and can have the wrong sign where couplings compete.", "A coupling's neighbours are the number of such pairs that an atom of its first site has, on average.", "With the same couplings, quantum spins S would have mean-field and Curie–Weiss temperatures (S + 1)/S times as large as these classical ones.", "With a U the couplings and magnons may still be too strong. Classical spins order too low, which can hide that in the temperature.", "The values leave out spin–orbit coupling.", "The remaining notes are on the crystal's structure and ground state.", "The crystal's structure is within 0.1 Å of space group P312.", "In our tests on oxides, the gap in r²SCAN with a U missed measured ones by 0.5 eV on average, and was about as often too wide as too narrow.", "r²SCAN+U can choose the wrong magnetic order, or give one to a crystal that really has none.", "With a U, an order of the d orbitals can distort a crystal far more than it really does."], "caution": "The crystal's structure or ground state is in some doubt; see the notes after the results.", "structure": {"cell": {"a": 5.112, "b": 8.775, "c": 5.726, "beta": 90.57}, "sites": [["Ba", "2a", 0, 0, 0], ["Co", "2b", 0, 0.6695, 0.5], ["W", "2b", 0, 0.3329, 0.5], ["O", "4c", 0.1028, 0.5031, 0.6887], ["O", "4c", 0.193, 0.8013, 0.6874], ["O", "4c", 0.2008, 0.1967, 0.6892]], "relaxed_in": "r²SCAN+U (U = 2.3 eV on Co and 3 eV on W)", "starting_structure": "a calculated one from the Alexandria database"}, "values": {"neel_temperature_K": 5.8, "mean_field_temperature_K": 8.8, "curie_weiss_temperature_K": 0.38, "model_keeps_the_order": true, "magnon_bandwidth_meV": 7.0, "fastest_magnon_speed_km_per_s": 2.0, "slowest_magnon_speed_km_per_s": 0.74, "mean_spins_with_what_they_induce_μB": {"Co": 1.0}, "chief_couplings": [{"pair": "Co–Co", "distance_Å": 5.08, "neighbours": 4, "spins": "opposed", "J_meV": -0.24}, {"pair": "Co–Co", "distance_Å": 5.11, "neighbours": 2, "spins": "parallel", "J_meV": 0.58}, {"pair": "Co–Co", "distance_Å": 5.73, "neighbours": 2, "spins": "opposed", "J_meV": -0.02}, {"pair": "Co–Co", "distance_Å": 7.64, "neighbours": 2, "spins": "opposed", "J_meV": -0.05}, {"pair": "Co–Co", "distance_Å": 7.67, "neighbours": 4, "spins": "parallel", "J_meV": 0.01}, {"pair": "Co–Co", "distance_Å": 8.78, "neighbours": 2, "spins": "parallel", "J_meV": -0.01}]}, "ground_state": {"method": "r²SCAN+U", "program": "dft", "energy_above_hull_meV_per_atom": 121, "magnetic_order": "antiferromagnetic"}, "notes_on_the_results": {"notes": ["They are fitted to E = −Σ J e·e over pairs of unit vectors, so a positive J favours parallel spins. There are 7 couplings, out to 8.8 Å, which take in those of longer bonds. Of the couplings, 1 is too small to tell from none, and taken as none. The fit has no separate term for one bond within that reach, at 7.71 Å, so its coupling is either missing or taken in by others. The fit misses the energies by 0.01 meV per spin, where those energies span 1.7 meV per spin.", "All of one atom's couplings add up to: Co +2.27 meV. In such a sum each counts as positive where it favours this order. In the model, parallel spins lie 1.1 meV per spin above this order, with the structure held.", "In the model this order is stable against every small turn, so no spiral, canting or other order lies lower.", "The remaining notes are on the crystal's structure and ground state.", "The crystal's relaxation began in space group P312 with 9 atoms in the primitive cell, and didn't keep that symmetry."]}, "run_times": {"this_property": ["r²SCAN+U single point, 2 runs (18 atoms, 36 k-points, spin-polarised): 35 to 43 s each on 4 vCPUs (Intel Xeon).", "r²SCAN+U single point, 14 runs (36 atoms, spin-polarised): from 22 s (18 k-points) to 83 s (24 k-points) on 16 vCPUs, summing to 8.4 min.", "UppASD, classical Heisenberg Monte Carlo temperature scan with the model's ground state and spin waves (2 spins and 16 couplings per cell, supercells of some thousands of spins): 29 s on 16 vCPUs (AMD EPYC).", "Together these used 2.5 vCPU-hours."]}}